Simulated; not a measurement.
{"formula": "C3H3Cu3I3N3", "space_group": "Pnma", "property": "relaxed structure and formation energy", "method": {"name": "r²SCAN+rVV10", "program": "dft", "known_error": "On molecular and organic crystals with hydrogen in our tests, none with a Hubbard U, it put 14 formation energies 0.1 eV per atom below their measured enthalpies, and made volumes 5% too small, on average. Its competing phases and elements may have used any of our builds. Put on one zero, their energies agreed within 0.13 meV per atom in nine of ten, but about one magnetic run in fifty ended in another state."}, "notes": ["A learned potential took the relaxation's first steps, and DFT finished it. No distortion of lower symmetry was looked for, except any that an order of spins or orbitals brings, so the crystal may be unstable against one.", "The values with spin–orbit coupling rest on a further run, with no atom moved. All the others leave it out.", "The hull is built from a list of measured and predicted phases of these elements, in the same method. Most of those were relaxed by a learned potential and then loosely by DFT, which in a few left the potential's cell as it was.", "In our tests the cohesive energies of 22 transition metals missed by 0.4 eV per atom on average, and a compound carries its elements' errors in proportion.", "The formation energy leaves out zero-point energy, which matters with so much hydrogen.", "An organic compound can lie far above the hull and still keep, since its bonds change only over high barriers.", "The groups are judged by their atoms' distances, and leave out bonds to metals.", "A label such as Cu1 counts that element's sites, in the structure's order.", "The formation energy is relative to fcc Cu, graphite, N₂ molecules, H₂ molecules and solid I₂.", "Our list of phases has no other structure of this formula, so none was compared.", "r²SCAN binds monovalent Cu in halides too weakly against divalent Cu and the metal, by 0.3 to 0.5 eV for each Cu atom in our tests against measurement. So it makes the real CuCl, CuBr and CuI unstable, and halides with less Cu too stable.", "r²SCAN+rVV10 puts Cu's and Ag's filled d levels too high, so such a compound's gap is typically 0.6 to 1.1 eV too narrow, and can close."], "values": {"formation_energy_eV_per_atom": -0.058, "energy_above_hull_meV_per_atom": 157, "cohesive_energy_eV_per_atom": 4.14, "band_gap_eV": 0.94, "gap_is_direct": false, "least_direct_gap_eV": 0.98, "density_g_per_cm3": 4.19, "volume_Å3_per_atom": 17.25, "magnetic_order": "none", "formation_energy_with_spin_orbit_eV_per_atom": -0.052, "band_gap_with_spin_orbit_eV": 0.86, "least_direct_gap_with_spin_orbit_eV": 0.9, "covalent_groups_of_non_metals_per_formula_unit": {"C3H3N3": 1}, "dimensions_of_bonding": 3, "is_polar": false, "nearest_neighbours_Å": {"C–H": 1.08, "C–N": 1.33, "Cu–N": 1.99, "Cu–I": 2.57}, "neighbours": {"Cu1 and Cu2": "1 N at 1.99 to 2.01 Å and 3 I at 2.57 to 2.61 Å [CuNI₃ tetrahedron, angles 102 to 118°]", "C1 and C2": "1 H at 1.08 Å and 2 N at 1.33 to 1.34 Å (N–C–N 124°)", "N1 and N2": "2 C at 1.33 to 1.34 Å (116° apart) and 1 Cu at 1.99 to 2.01 Å", "H1 and H2": "1 C at 1.08 Å", "I1": "3 Cu (1 at 2.57 and 2 at 2.58 Å)", "I2": "3 Cu (1 at 2.59 and 2 at 2.61 Å)"}, "shortest_distances_of_other_pairs_Å": {"Cu–C": 2.91, "Cu–Cu": 3.99}, "lowest_mixture_of_other_formulas": [{"formula": "NH4I", "space_group": "P4/nmm", "share_of_atoms": 0.3, "formation_energy_eV_per_atom": -0.499, "structure_is_from": "the Materials Project"}, {"formula": "Cu4I5", "space_group": "I-4", "share_of_atoms": 0.27, "formation_energy_eV_per_atom": -0.215, "structure_is_from": "OQMD"}, {"formula": "C", "share_of_atoms": 0.2}, {"formula": "N2", "space_group": "P4_2/mnm", "share_of_atoms": 0.15, "formation_energy_eV_per_atom": -0.047, "structure_is_from": "the Materials Project"}, {"formula": "Cu", "share_of_atoms": 0.08}], "energy_above_that_mixture_meV_per_atom": 157}, "measured": ["Measured at 150 K: a = 6.913 Å, b = 9.777 Å and c = 15.750 Å (Blake et al., Journal of the Chemical Society Dalton Transactions, 1999; COD 7027412). The relaxed volume is 2.8% smaller. In the measured cell, the relaxed fractional coordinates put every atom but H within 0.10 Å of its measured place, and every H within 0.21 Å. A measured place of H is often rough, above all where it was found with X-rays, which hardly see H and put it too near the atom that it is bonded to. One Cu atom's nearest N in the measured crystal lies at 2.08 Å, and in the relaxed one those two lie 1.99 Å apart. Either the calculation or the measurement may be at fault, since published coordinates are often much less sure than the cell.", "Measured: volume 17.74 Å³/atom (150 K, diffraction)."], "structure": {"cell": {"a": 6.832, "b": 9.736, "c": 15.556}, "sites": [["Cu", "4c", 0.0295, 0.25, 0.0913], ["Cu", "8d", 0.0251, 0.0453, 0.3289], ["C", "4c", 0.4317, 0.25, 0.8506], ["C", "8d", 0.2443, 0.1337, 0.9459], ["N", "4c", 0.1784, 0.25, 0.9811], ["N", "8d", 0.1288, 0.629, 0.3808], ["H", "4c", 0.0368, 0.25, 0.7017], ["H", "8d", 0.1952, 0.037, 0.9729], ["I", "4c", 0.1542, 0.25, 0.4173], ["I", "8d", 0.1462, 0.0278, 0.1705]], "relaxed_in": "r²SCAN+rVV10", "before_relaxation": {"source": "a measured one from the Crystallography Open Database", "space_group": "Pnma", "cell": {"a": 6.913, "b": 9.777, "c": 15.75}, "sites": [["Cu", "4c", 0.0328, 0.25, 0.0974], ["Cu", "8d", 0.028, 0.0507, 0.3271], ["C", "4c", 0.425, 0.25, 0.8505], ["C", "8d", 0.2446, 0.1354, 0.9475], ["N", "4c", 0.1823, 0.25, 0.9826], ["N", "8d", 0.1307, 0.629, 0.3819], ["H", "4c", 0.0093, 0.25, 0.6971], ["H", "8d", 0.1982, 0.0516, 0.9702], ["I", "4c", 0.1596, 0.25, 0.4184], ["I", "8d", 0.1514, 0.0244, 0.1706]]}}, "notes_on_the_results": {"notes": ["Through its 1 N and 3 I, each Cu shares corners with 6 Cu (Cu–I–Cu 101 to 108°). That count leaves out C.", "The relaxed crystal is itself among the listed phases, and the Materials Project or the COD lists a sample in its space group.", "No lower state came from starting with parallel or opposed spins.", "The band gap is indirect, from Γ to a point near k = (0.4, 0, 0). The least direct gap lies at Γ. Here k is in the reciprocal axes of the conventional cell."]}, "run_times": {"relaxation_and_ground_state": ["The learned potential PET-MAD, first guess at the structure, which DFT may not use (60 atoms): 18 s on 4 vCPUs (AMD EPYC).", "r²SCAN+rVV10 single point, 6 runs (60 atoms): from 15 s (12 k-points) to 71 s (48 k-points) on 16 vCPUs (Intel Xeon), summing to 4.4 min.", "r²SCAN+rVV10 relaxation (60 atoms, 24 k-points, 6 steps): 72 s on 16 vCPUs (Intel Xeon).", "r²SCAN+rVV10 single point with band energies, 2 runs (60 atoms, 24 k-points): 29 s (bands at 16 k-points) and 80 s (bands at 61 k-points) on 16 vCPUs.", "r²SCAN+rVV10+SOC single point with band energies (60 atoms, 12 k-points, bands at 12 k-points): 3.2 min on 16 vCPUs (Intel Xeon).", "Together these used 2.9 vCPU-hours."]}}